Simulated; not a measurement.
{"subject": "Segregation of Sc in place of Al to the coincidence interface of Al3Sc(111) with N-terminated WC-type TaN(0001)", "series": ["Guests in place of Al at the coincidence interface of Al3Sc(111) with N-terminated WC-type TaN(0001), in which the guest changes", "Sc in place of Al at the interfaces of Al3Sc (L12), in which the other material or the faces that meet changes"], "method": "Plane-wave PAW r²SCAN, at a cutoff of 510 eV, with no spin–orbit coupling, zero-point energy or entropy. The periodic cell has 156 sites and one guest for every 0.87 nm² of the interface, 10.0 Å from its images. Its size is fixed, and its second interface, whose atoms are held, is 13.1 Å away across the Al3Sc. The learned potential PET-MAD proposed forms at the interface from 24 starts. r²SCAN relaxed 3 of those forms, mostly the likeliest to be lowest. The perfect crystal, in a cell of 108 sites, was searched likewise. A guest beside a vacancy wasn't tried, and a large one may lie lower there. Nor was it tried on the sites of the TaN or inside that, where it may lie lower. Relaxations ran to 0.015 eV/Å, looser than the program's default, on 4 k-points with a Gaussian smearing of 0.25 eV. Each energy is a single point on 28 k-points, at a smearing of 0.15 eV, with a search for lower electronic states, extrapolated to no smearing. In those the program solves a few k-points and interpolates to the rest, which isn't its default, and the search's trials take a coarser mesh. The other cells' meshes are about as dense. The other methods are such single points on r²SCAN's lowest structures, scaled to their own volume of Al3Sc: PBEsol (480 eV, lengths × 0.9961) and RPBE (480 eV, lengths × 1.0128). Neighbours are an element's atoms up to 1.25 times as far as its nearest. A Bader charge is left out where the program warned that the basins are ill-defined. A segregation energy is a form's energy less that of the guest's lowest form in the perfect crystal, so a negative one means that the interface binds it. Whether the guest would dissolve or precipitate isn't tested.", "known_errors": "In our tests on 6 cases at interfaces, twice the area moved the lowest segregation energy by 0.04 eV on average (8% of the mean size, and at most 0.11 eV), and the change in the work of separation by 0.07 eV on average (8% of the mean size, and at most 0.18 eV). Harder searches on other potentials found a form over 0.05 eV lower, in the bulk or at the interface, in none of 20 random cases, and on the faces in 4 of 20. None of those tests had a compound wire or SiO2. ", "lab_check": "Too few measurements could be compared to pass or fail our segregation energies at interfaces. Against the only one, a loosely measured enthalpy at Al's interface with Al₂O₃, r²SCAN bound the guest too weakly, by 57% of the measured size.", "clean_interface": {"method": "r²SCAN", "surface_cells_of_wire_and_partner": [1, 4], "angle_between_their_shortest_lattice_vectors_deg": 0.0, "wire_strain_percent": 0, "partner_principal_strains_percent": [-1.6, -1.6], "wire_thickness_A": 13.1, "partner_thickness_A": 9.9, "wire_atoms_in_a_full_layer": 12, "wire_atoms_added_at_the_interface": 0, "wires_outer_layers": [{"atoms": 12, "spacing_from_the_partners_first_layer_A": 1.2}], "pairs_across_the_interface": {"Al-N": {"shortest_A": 2.01, "within_2.3_A": {"pairs_per_nm2": 31.1, "mean_A": 2.02}}, "Al-Ta": {"shortest_A": 3.06, "within_3.49_A": {"pairs_per_nm2": 31.1, "mean_A": 3.08}}, "Sc-N": {"shortest_A": 2.17, "within_2.89_A": {"pairs_per_nm2": 10.4, "mean_A": 2.17}}, "Sc-Ta": {"shortest_A": 3.2, "within_4.08_A": {"pairs_per_nm2": 10.4, "mean_A": 3.2}}}, "work_of_separation_J_m2": 5.52, "work_of_parting_one_layer_within_the_wire_J_m2": 2.63, "found_by": "learned potentials' searches over translations and the number of the wire's formula units, with the lowest forms relaxed in r²SCAN. The orientation and termination were chosen, and the interface was kept sharp."}, "in_the_perfect_crystal": [{"form": "in place of Al", "r²SCAN": {"site_without_the_guest": {"neighbours": "4 Sc at a mean 2.89 Å and 8 Al at a mean 2.89 Å", "Voronoi_volume_A3": 17.1}, "guest_to_neighbours_A": {"Al": [2.9, 2.9, 2.9, 2.9, 2.91, 2.91, 2.91, 2.91], "Sc": [2.97, 2.97, 2.97, 2.97]}, "guest_Voronoi_volume_A3": 17.7, "largest_move_of_the_host_A": 0.08, "guest_Bader_charge_e": 1.22, "guest_Hirshfeld_moment_muB": 0.0}, "PBEsol": {"guest_Hirshfeld_moment_muB": 0.0}, "RPBE": {"guest_Hirshfeld_moment_muB": 0.0}}], "at_the_interface": [{"form": "in place of Al, 0.6 Å from the plane (the tightest site)", "such_places_per_nm2": 10.37, "r²SCAN": {"site_without_the_guest": {"neighbours": "3 N at a mean 2.02 Å", "Voronoi_volume_A3": 12.8}, "guest_to_neighbours_A": {"N": [2.1, 2.11, 2.11], "Al": [2.87, 2.87, 2.95, 2.95, 2.96, 2.96]}, "guest_Voronoi_volume_A3": 13.7, "largest_move_of_the_host_A": 0.11, "guest_Hirshfeld_moment_muB": 0.0, "segregation_energy_eV": -1.73}, "PBEsol": {"guest_Hirshfeld_moment_muB": 0.0}, "RPBE": {"guest_Hirshfeld_moment_muB": 0.0}}, {"form": "in place of Al, 3.0 Å from the plane (the roomiest site)", "such_places_per_nm2": 10.37, "r²SCAN": {"site_without_the_guest": {"neighbours": "4 Sc at a mean 2.87 Å, 8 Al at a mean 2.91 Å and 3 N at a mean 3.94 Å", "Voronoi_volume_A3": 17.2}, "guest_to_neighbours_A": {"Al": [2.85, 2.85, 2.89, 2.89, 2.96, 2.96, 2.98, 2.98], "Sc": [2.91, 2.95, 2.97, 2.98], "N": [3.87, 4.03, 4.03, 4.84, 4.84]}, "guest_Voronoi_volume_A3": 17.8, "largest_move_of_the_host_A": 0.15, "guest_Bader_charge_e": 1.19, "guest_Hirshfeld_moment_muB": 0.19, "segregation_energy_eV": -0.03}}], "lowest_form": {"segregation_energy_eV": {"r²SCAN": -1.73, "PBEsol": -1.71, "RPBE": -1.59}, "agreement": "The methods agree on the sign. In r²SCAN, PBEsol and RPBE the interface binds the guest. They span 0.14 eV, or 8% of the largest."}, "cohesion": {"method": "The cell is parted between its two materials by 13 Å of vacuum, with a dipole correction, and relaxed. The change in the work of separation is the guest's energy on the faces less that in its lowest form at the interface (Rice and Wang's measure), so a positive one strengthens it and a negative one embrittles it. This is ideal brittle parting, with no plasticity, and it matters only as far as the guest gathers there. r²SCAN relaxed 3 of the potential's forms on the faces. The two materials stay joined at the cell's second interface.", "lab_check": "This sort missed its lab check, of the sign of a guest's effect on adhesion. With the guest in the lowest form that counted on either face, r²SCAN (in some cases r²SCAN+rVV10) had the right sign in 12 of 13 cases where it lowers a measured adhesion, and in 6 of 11 where it raises one (3 of 11 before we found values on oxides' faces unsound, and stopped counting them). With the guest kept on the wire's face those were 9 of 13 and 9 of 11. Most of the measurements are loose, and a bare face can be far more reactive than a real one.", "doubts": ["Some of these results are doubtful; see the notes after them."], "with_the_guest_on_the_face_of_the_wire": {"form": "in place of Al, 0.3 Å beyond the outermost plane of the face of Al3Sc", "r²SCAN": {"site_without_the_guest": {"neighbours": "6 Al at a mean 2.91 Å and 3 Sc at a mean 2.94 Å"}, "guest_off_that_site_A": 0.32, "guest_to_neighbours_A": {"Al": [2.95, 2.96, 2.99, 3.0, 3.18, 3.18], "Sc": [2.98, 2.98, 3.27]}, "largest_move_of_the_host_A": 0.1, "guest_Bader_charge_e": 1.13, "guest_Hirshfeld_moment_muB": 0.53, "change_in_work_function_eV": -0.28, "segregation_energy_eV": -0.68}, "PBEsol": {"guest_Hirshfeld_moment_muB": 0.0}, "RPBE": {"guest_Hirshfeld_moment_muB": 0.28}, "change_in_work_of_separation_eV_per_guest": {"r²SCAN": 1.05, "PBEsol": 1.21, "RPBE": 1.16}}, "with_the_guest_on_the_face_of_the_other_material": {"form": "1.3 Å beyond the outermost plane of the face of TaN, with one Al site left empty on the other face", "r²SCAN": {"site_without_the_guest": {"neighbours": "6 Al at a mean 2.91 Å and 3 Sc at a mean 2.94 Å"}, "guest_to_neighbours_A": {"N": [1.98, 1.98, 1.98]}, "largest_move_of_the_host_A": 0.2, "guest_Bader_charge_e": 1.81, "guest_Hirshfeld_moment_muB": 0.0, "change_in_work_function_eV": -2.49}, "PBEsol": {"guest_Hirshfeld_moment_muB": 0.0}, "RPBE": {"guest_Hirshfeld_moment_muB": 0.0}}, "notes_on_the_results": {"doubts": ["The clean Al3Sc parts more easily within itself, so this isn't where the joint would break, and its own atoms may also gain by staying on the other face.", "So its faces are metastable, and the value of a guest that disturbs them is unsure by up to about 1.4 eV."]}}, "structure": {"about": "The lowest form at the interface, relaxed in r²SCAN, in Å, from the guest outwards. The interface is normal to z.", "cell": [[8.669, 5.005, 0.0], [-8.669, 5.005, 0.0], [-2.89, 1.668, 22.965]], "atoms": "Sc 0.00 0.00 0.00; N 1.50 0.83 1.22; N 0.02 -1.71 1.22; N -1.52 0.88 1.17; Al 2.87 -0.03 -0.01; Al 1.46 -2.47 0.00; Sc 1.47 2.55 -0.15; Sc -1.47 -2.54 -0.15; Al 0.02 1.66 -2.44; Al -1.43 -0.85 -2.44; Al -1.45 2.58 0.01; Al -2.96 -0.03 0.01; Sc 1.50 -0.87 -2.48; Ta 0.00 1.67 2.59; Ta -1.45 -0.84 2.59; Ta 1.44 -0.83 2.60; N 2.87 -1.66 1.20; N -0.03 3.36 1.21; N -2.93 -1.66 1.21; Al -2.86 1.65 -2.40; Al 2.91 1.65 -2.40; Al 0.02 -3.35 -2.40; Ta 2.89 1.67 2.59; Ta -0.01 -3.34 2.59; Ta -2.90 1.67 2.60; N -1.45 0.83 4.04; N 1.44 0.84 4.05; N -0.01 -1.67 4.05; N 4.34 0.83 1.10; N -2.87 3.36 1.20; N -4.34 0.80 1.20; Al -4.34 -2.46 0.01; Sc 4.34 -2.51 -0.15; Sc -4.33 -0.85 -2.43; Al 4.36 -0.83 -2.41; Al 2.90 -3.36 -2.41; Sc -1.45 0.83 -4.78; Al 1.45 0.82 -4.81; Al 0.01 -1.67 -4.81; Ta 4.33 -0.84 2.59; Ta 1.44 4.17 2.59; Ta -1.45 4.17 2.62; Ta -4.34 -0.83 2.62; N 0.00 3.33 4.05; N -2.89 -1.67 4.05; N 2.89 -1.67 4.05; Al -5.74 -0.01 0.01; Ta 0.00 1.67 5.49; Ta -1.45 -0.83 5.49; Ta 1.44 -0.84 5.50; Al 5.81 -0.03 0.01; Al 0.00 3.33 -4.80; Al -2.89 -1.67 -4.80; Al 2.90 -1.68 -4.82; N 4.33 0.83 4.05; N 2.88 3.34 4.05; N -1.45 -4.17 4.05; N -2.90 3.34 4.06; N -4.34 0.84 4.06; N -5.74 -1.64 1.21; Ta 2.89 1.67 5.49; Ta 0.00 -3.34 5.49; Ta -2.89 1.67 5.50; Al 5.77 1.65 -2.42; Sc 4.34 0.83 -4.76; Sc 1.45 -4.18 -4.76; Al -4.33 0.82 -4.80; Ta 5.78 1.67 2.60; Ta -5.78 1.67 2.59; Ta 4.33 -0.83 5.49; Ta 1.44 4.17 5.49; Ta -1.45 4.17 5.50; Ta -4.34 -0.84 5.50; N -1.45 0.83 6.94; N 1.44 0.84 6.94; N 0.00 -1.67 6.94; Al 0.01 -0.01 -7.16; N -7.22 0.83 1.11; N 7.22 0.79 1.21; Al -7.22 -0.83 -2.42; Sc 7.24 -0.83 -2.42; Al -5.77 -1.67 -4.80; N 0.00 3.33 6.94; N 2.89 -1.67 6.94; N -2.89 -1.67 6.94; Al 5.79 -1.67 -4.80; Sc 1.45 2.50 -7.15; Sc -1.44 -2.51 -7.15; Al 1.45 -2.50 -7.16; Al 2.89 -0.01 -7.16; Al -1.44 2.51 -7.16; Al -2.89 -0.01 -7.16; Ta 5.78 1.67 5.49; Ta -5.78 1.67 5.49; N 4.33 0.83 6.94; N 2.89 3.33 6.94; N -1.45 -4.17 6.94; N -2.89 3.33 6.94; N -4.34 0.84 6.94; N -7.23 0.83 4.05; Ta 1.44 -0.84 8.39; Ta 0.00 1.67 8.39; Ta -1.45 -0.84 8.39; Al 8.63 -0.02 0.01; Al 7.23 0.82 -4.80; Al -4.33 -2.50 -7.16; Sc 4.34 -2.51 -7.15; Ta 2.88 1.67 8.39; Ta -0.01 -3.34 8.39; Ta -2.90 1.67 8.39; Al -5.77 -0.01 -7.16; Al 5.79 -0.01 -7.16; Ta -1.45 4.17 8.39; Ta -4.34 -0.84 8.39; Ta 1.44 4.16 8.39; Ta -2.89 -3.34 8.39; Ta 4.33 -0.84 8.39; Al 0.03 1.68 -9.49; Al -1.44 -0.87 -9.49; Sc 1.45 -0.84 -9.60; N -1.45 0.83 9.76; N 1.44 0.78 9.83; N 0.04 -1.64 9.83; Al 2.87 1.68 -9.49; Al -0.02 -3.33 -9.49; N -7.23 0.83 6.94; Al -2.91 1.68 -9.49; Ta -5.78 1.67 8.39; N 2.84 -1.64 9.83; N -0.05 3.36 9.83; N -2.94 -1.64 9.83; Al 1.45 4.14 -9.49; Al -2.86 -3.33 -9.49; Al 2.91 -3.33 -9.49; Al 4.34 -0.87 -9.49; Sc -4.33 -0.84 -9.60; N 4.33 0.83 9.76; N -2.85 3.36 9.83; N -4.34 0.78 9.83; Al -0.03 0.01 10.96; Al 8.67 -0.01 -7.16; Al -1.45 2.47 10.96; Al -2.86 0.01 10.96; Al 2.92 0.01 10.96; Al 1.44 -2.54 10.96; N -5.74 -1.64 9.83; Sc 1.44 2.50 11.21; Sc -1.45 -2.50 11.21; Sc 7.23 -0.84 -9.60; Al 4.33 2.47 10.96; N -7.23 0.83 9.76; N 7.22 0.78 9.83; Sc -4.34 2.50 11.21; Al 5.75 0.01 10.96; Al -5.81 0.01 10.96; Al -8.64 0.01 10.96"}, "run_times": ["relaxations with the learned potential PET-MAD, which propose the guest's sites, 3 runs (108 to 156 atoms): 72 to 108 s each on 16 vCPUs (AMD EPYC, Intel Xeon).", "r²SCAN relaxation, 13 runs (108 to 156 atoms): 79 to 979 s each on 8 vCPUs (AMD EPYC, Intel Xeon).", "r²SCAN single point, with a search for lower electronic states, in the DFT code, 2 runs (108 atoms): 355 to 946 s each on 8 vCPUs (AMD EPYC).", "PBEsol stresses of the perfect crystal, for its lattice, in the DFT code (4 atoms): 5 s on 16 vCPUs (AMD EPYC).", "PBEsol single point, with a search for lower electronic states, in the DFT code, 2 runs (108 atoms): 137 to 152 s each on 8 vCPUs (AMD EPYC).", "RPBE stresses of the perfect crystal, for its lattice, in the DFT code (4 atoms): 5 s on 16 vCPUs (AMD EPYC).", "RPBE single point, with a search for lower electronic states, in the DFT code, 2 runs (108 atoms): 166 to 293 s each on 8 vCPUs (AMD EPYC).", "r²SCAN single point, with a search for lower electronic states, in the DFT code (156 atoms): 1,086 s on 16 vCPUs (AMD EPYC).", "r²SCAN single point, with a search for lower electronic states, in the DFT code, 5 runs (156 atoms): 47 to 187 s each on one H200.", "PBEsol single point, with a search for lower electronic states, in the DFT code, 5 runs (156 atoms): 21 to 46 s each on one H200.", "RPBE single point, with a search for lower electronic states, in the DFT code, 5 runs (156 atoms): 22 to 92 s each on one H200."]}